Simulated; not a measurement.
{"formula": "CaAu4ZnAl2", "space_group": "R-3m", "property": "electric field gradients and quadrupole couplings", "method": {"name": "r²SCAN", "program": "dft", "known_error": "These runs use's own PAW data, which differ from the ground state's."}, "notes": ["The gradients are for atoms at rest. Vzz is the tensor's principal value of largest size. A coupling is the size of eQVzz/h, for the isotope's tabulated quadrupole moment Q (Stone, IAEA, INDC(NDS)-0833, 2021). A site's number counts its element's sites in the structure's order.", "Spin–orbit coupling is left out, which can move the gradients at and beside Au. In our tests it moved some heavy elements' by next to nothing, and Bi's in Bi₂Se₃ by over half."], "caution": "Some of these results are doubtful; see the notes after them.", "structure": {"cell": {"a": 4.387, "c": 26.932}, "sites": [["Ca", "3a", 0, 0, 0], ["Au", "6c", 0, 0, 0.1346], ["Au", "6c", 0, 0, 0.4009], ["Zn", "3b", 0, 0, 0.5], ["Al", "6c", 0, 0, 0.2414]], "relaxed_in": "r²SCAN", "starting_structure": "a calculated one from the Alexandria database"}, "values": {"sites": {"Ca": {"Vzz_1e21_V_per_m2": 0.28, "asymmetry": 0.0, "isotope": "43Ca", "quadrupole_coupling_size_MHz": 0.272, "highest_NQR_line_MHz": 0.058}, "Au1": {"Vzz_1e21_V_per_m2": 3.57, "asymmetry": 0.0, "Vzz_axis": "along c (towards a neighbouring Al)", "isotope": "197Au", "quadrupole_coupling_size_MHz": 47.2, "highest_NQR_line_MHz": 23.6}, "Au2": {"Vzz_1e21_V_per_m2": 7.67, "asymmetry": 0.0, "Vzz_axis": "along c (towards a neighbouring Zn)", "isotope": "197Au", "quadrupole_coupling_size_MHz": 101, "highest_NQR_line_MHz": 50.7}, "Zn": {"Vzz_1e21_V_per_m2": 2.24, "asymmetry": 0.0, "isotope": "67Zn", "quadrupole_coupling_size_MHz": 6.61, "highest_NQR_line_MHz": 1.98}, "Al": {"Vzz_1e21_V_per_m2": 1.61, "asymmetry": 0.0, "isotope": "27Al", "quadrupole_coupling_size_MHz": 5.72, "highest_NQR_line_MHz": 1.72}}}, "ground_state": {"method": "r²SCAN", "program": "dft", "energy_above_hull_meV_per_atom": 93, "magnetic_order": "none"}, "notes_on_the_results": {"notes": ["At Au1, a coarser mesh of k-points changes the gradient by 5%.", "By Löwdin's projections in the DFT code, Au1's d orbitals hold 9.69 electrons, and dxy + dx²−y² − (dxz + dyz)/2 − dz² is 0.00, with z along the axis of Vzz; Au2's d orbitals hold 9.65 electrons, and dxy + dx²−y² − (dxz + dyz)/2 − dz² is −0.06, with z along the axis of Vzz. These counts move charge from anions to cations, so they compare only between sites with like neighbours, and to about 0.03 electron. A positive imbalance makes Vzz more positive, but uneven p orbitals, which aren't counted, often outweigh it.", "The gradient at Au1 and Au2 is less sure than the known error says. Those of linear gold(I) were 11 to 38% too small, and those of square-planar gold(III) up to 1.9 mm/s off, most of all where the measured one is near zero.", "At Ca, Zn and Al, a coarser mesh of k-points may change the gradient by up to a quarter, or by 0.04 × 10²¹ V/m² where it is small."]}, "run_times": {"this_property": ["r²SCAN single point with electric field gradients (8 atoms, 2,700 k-points): 2.5 min on 4 vCPUs (Intel Xeon).", "r²SCAN single point with electric field gradients on a coarser k-mesh as a check (8 atoms, 1,350 k-points): 37 s on 4 vCPUs (Intel Xeon).", "r²SCAN single point (8 atoms, 722 k-points): 31 s on 4 vCPUs (Intel Xeon).", "Together these used 15 vCPU-minutes."]}}